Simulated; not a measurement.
{"formula": "Y6Au5Zn", "space_group": "Cmmm", "property": "optical response and colour of a metal", "method": {"name": "r²SCAN", "program": "dft", "known_error": "In our tests on 21 metals, its reflectance near 633 nm missed the measured one by 4 percentage points in the median, but by 19 to 28 in copper, TiN and AuAl₂, and in an earlier test by 38 in VN."}, "notes": ["The spectrum is that of independent particles, without local fields or spin–orbit coupling. The free electrons' damping isn't calculated, but taken as 0.1 eV. The transitions between bands are smeared by 0.1 eV, and their lifetimes, which would smooth peaks and dips, are left out.", "A reflectance is a flat surface's at normal incidence, and the colour is that of its mirror reflection in daylight. They and ε are means over polarisations. The film is free-standing and has that mean ε, and the sunlight is AM1.5G. The sphere is far smaller than the wavelength, and a value for a range is a mean over photon energy. The dip is the lowest clear local minimum from 390 to 750 nm, and its place is only rough.", "r²SCAN puts the filled d bands of Au too high, so any transitions from them begin too low, in a true metal by some tenths of an eV.", "The lowest plasmon is taken as the first energy at which ε₁ rises through zero with an ε₂ under 2, or under 5 if that zero is sharp. The strongest peak of energy loss can lie far higher. Over 8 eV ε₁ often grazes zero, so the plasmon can be many eV wide, and another zero could have counted. Its energy hasn't been tested against measurement."], "structure": {"cell": {"a": 5.053, "b": 15.28, "c": 7.149}, "sites": [["Y", "4k", 0, 0, 0.2457], ["Y", "8n", 0, 0.3324, 0.2512], ["Au", "2b", 0.5, 0, 0], ["Au", "4i", 0, 0.1703, 0], ["Au", "4j", 0, 0.1541, 0.5], ["Zn", "2c", 0.5, 0, 0.5]], "relaxed_in": "r²SCAN", "starting_structure": "a calculated one from the Alexandria database"}, "values": {"unscreened_plasma_energy_of_free_electrons_eV": 3.95, "least_unscreened_plasma_energy_over_polarisations_eV": 3.87, "polarisation_of_plasmon_and_onset": "none, as they are those of the mean ε", "lowest_plasmon_eV": 12.17, "interband_onset_eV": null, "reflectance_percent": {"450 nm": 36, "550 nm": 41, "633 nm": 46, "650 nm": 49}, "permittivity_at_633_nm": {"ε1": -2.5, "ε2": 8.1}, "dip_in_reflectance": {"wavelength_nm": 390, "reflectance_percent": 32}, "interband_ε2": {"0.5 eV": 78, "0.75 eV": 53, "1 eV": 30, "1.25 eV": 14, "1.5 eV": 9.1, "2 eV": 8.0, "3 eV": 7.4, "5 eV": 6.4}, "plasmonic_quality_−ε1/ε2_at_633_nm": 0.3, "colour_CIELAB": {"L*": 71, "a*": 1, "b*": 6, "C*": 6}, "sunlight_absorbed_by_an_opaque_piece_percent": 40, "daylight_through_a_10_nm_film_percent": 45, "width_of_hyperbolic_range_eV": 0.0, "absorption_of_a_small_sphere_in_water_um2_per_um3": {"400 to 700 nm": 27, "700 to 1350 nm": 7.7}, "mean_interband_ε2_from_800_to_2500_nm": 33}, "ground_state": {"method": "r²SCAN", "program": "dft", "energy_above_hull_meV_per_atom": 30, "magnetic_order": "none"}, "notes_on_the_results": {"notes": ["The free electrons' plasma energy is 3.95 eV (3.9 along a, 3.9 along b and 4.0 along c). The mean ε₁ first rises through zero at 2.55 eV, but with an ε₂ of 8.2 that is too damped to count as a plasmon. The lowest zero that is sharp, or has little loss, is the plasmon at 12.17 eV.", "Up to 8 eV, the mean ε₂ of the transitions between bands has a local peak of 9.4 at 3.7 eV. It is already over 1 at 0.3 eV, the lowest energy that is looked at, so no onset is given. A clear window, in which it stays under 1 just above the plasmon, is looked for only where the plasmon lies under 5 eV.", "The absorption of a small sphere of it in water has no strong, clear peak between 0.5 and 5 eV, but rises to 60 μm² per μm³ by 5 eV. The sphere's plasmon needs ε₁ near −3.5 and a small ε₂.", "From 2.49 eV to 2.61 eV, ε₁ is negative for one polarisation and positive for another, and that is the widest of several such stretches. But to count as hyperbolic it has to be larger in size than ε₂ in both, and no such range is 0.05 eV wide. Within that stretch it comes nearest at 2.54 eV, where ε is −0.12 + 8.3i along a, 0.24 + 8.1i along b and −0.22 + 8.3i along c."]}, "run_times": {"this_property": ["r²SCAN single point with independent-particle optics (12 atoms, 216 k-points, 108-point k-mesh for the optics, 196 bands, k·p interpolation between the k-points): 2.0 min on 4 vCPUs (AMD EPYC)."]}}